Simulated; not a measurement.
{"formula": "ZrCl3", "space_group": "P6_3/mcm", "property": "relaxed structure and ground state", "method": {"name": "r²SCAN", "program": "VASP 6.6.1", "in_general": "The crystal is relaxed with density functional theory in VASP, a plane-wave PAW code, using r²SCAN, a meta-GGA functional, with spin. DFT starts from a learned potential's guess (PET-MAD or PET-OMat) where that lies near the starting structure, and from the starting structure too where the guess goes far. A few collinear magnetic orders are tried wherever a moment survives, and the relaxation keeps the starting symmetry unless such an order lowers it. All this is at 0 K, for perfectly ordered crystals, without zero-point energy, spin–orbit coupling, a Hubbard U or long-range dispersion forces. VASP gives the energies, forces and stresses, and our own optimiser moves the atoms and the cell, with the stress corrected for the finite cutoff.", "caveats": ["This is the usual hexagonal ZrCl₃. We have no sound measured structure of a monoclinic one."]}, "structure": {"cell": {"a": 6.587, "c": 6.044}, "sites": [["Zr", "2b", 0, 0, 0], ["Cl", "6g", 0.3118, 0, 0.25]], "relaxed_in": "r²SCAN", "starting_structure": "a calculated one from the Materials Project", "before_relaxation": {"space_group": "P6_3/mcm", "cell": {"a": 6.536, "c": 6.049}, "sites": [["Zr", "2b", 0, 0, 0], ["Cl", "6g", 0.3141, 0, 0.25]]}}, "values": {"volume_Å3_per_atom": 28.38, "density_g_per_cm3": 2.89, "formation_energy_eV_per_atom": -2.05, "cohesive_energy_eV_per_atom": 4.43, "band_gap_eV": 0.25, "least_direct_gap_eV": 0.33, "magnetic_order": "antiferromagnetic", "net_spin_moment_μB_per_formula_unit": 0.0, "largest_atomic_spin_moment_μB": 0.1}, "notes_on_the_results": {"notes": ["Relaxed ZrCl₃: space group P6_3/mcm, 8 atoms in the primitive cell, 28.38 Å³ per atom, 2.89 g/cm³", "Neighbours: Zr has 6 Cl at 2.55 Å and 2 Zr at 3.02 Å [ZrCl₆ octahedron]. Cl has 2 Zr at 2.55 Å (73° apart).", "The strongest bonds, judged by their lengths, form chains, and the shortest contact between those is Cl–Cl at 3.91 Å.", "Formation energy: −2.050 eV per atom, from ω-Zr (space group P6/mmm, lower in r²SCAN than its usual form) and Cl₂ molecules.", "Cohesive energy: 4.43 eV per atom, from free atoms. The elements' own are Zr 5.68, Cl 1.28. These all leave out spin–orbit coupling, which usually lowers a free atom's energy more than a bound one's, and so would probably lower the crystal's cohesive energy by up to about 0.05 eV per atom.", "Magnetism: antiferromagnetic, with no net moment. Spins are opposed in all of the Zr–Zr pairs at 3.02 Å. The spins form alternating (001) layers, 3.0 Å apart. The moments within atomic spheres, whose radii are about 0.4 of each atom's shortest bond and so grow with it, are Zr ±0.10 μB. Pairing the atoms along its chains wasn't tried, and may give a lower state.", "This is the lowest state found from seven collinear starts. With each relaxed and with the full k-points, this state lies 1.7 meV per Zr below the state without moments.", "Band gap (r²SCAN): 0.25 eV, indirect, from L to M. The least direct gap is 0.33 eV, at a point near k = (0.21, 0.17, 0.5). Here k is in the reciprocal axes of the conventional cell."]}, "run_times": {"this_calculation": ["VASP, r²SCAN single point, 9 runs (light settings): from 1.7 min (8 atoms, 768 k-points) to 24 min (16 atoms, 400 k-points, spin-polarised) on 16 vCPUs (AMD EPYC), summing to 87 min.", "The learned potential PET-OMat, finite-difference Hessian to precondition DFT's relaxation (8 atoms): 10 s on 4 vCPUs (AMD EPYC).", "The learned potential PET-OMat, finite-difference Hessian to precondition DFT's relaxation, 2 runs (8 atoms): 9 s each on 16 vCPUs (AMD EPYC).", "VASP, r²SCAN relaxation, 2 runs (8 atoms): 10 min (1,764 k-points, 3 steps) and 16 min (1,250 k-points, 5 steps) on 16 vCPUs (AMD EPYC).", "VASP, r²SCAN relaxation (8 atoms, 1,250 k-points, spin-polarised, 3 steps): 11 min on 32 vCPUs (AMD EPYC).", "VASP, r²SCAN single point with band energies (8 atoms, 1,250 k-points, bands at 445 k-points, spin-polarised): 10 min on 32 vCPUs (Intel Xeon).", "Together these used 41 vCPU-hours."]}}